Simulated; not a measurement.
{"formula": "TlRhF6", "space_group": "C2/m", "property": "refractive index and optical absorption", "method": {"name": "r²SCAN+rVV10 by independent particles, moved to HSE06's gap, without excitons, local fields, phonons or spin–orbit coupling", "program": "dft"}, "notes": ["If this gap lies between the filled and the empty d levels of Rh, excitations within that shell can absorb light far below it.", "The onsets share the error of HSE06's gap. In our tests on 13 compounds of Ru, Rh or Os without moments, to which it gave under 2.3 eV, HSE06's gap was always wider than the measured one, by 0.35 eV on average.", "In our tests on five halides of Tl or Pb, HSE06's gap with the coupling was 0.4 to 1.0 eV narrower than the measured one.", "The remaining notes are on the crystal's structure and ground state.", "In our tests on compounds of Rh, Ir, Pd, Pt or Au with oxygen or a halogen, the gap in r²SCAN+rVV10 was typically 30 to 50% narrower than HSE06's, which may itself be too wide."], "caution": "Some of these results are doubtful; see the notes after them.", "structure": {"cell": {"a": 5.317, "b": 7.925, "c": 5.15, "beta": 101.93}, "sites": [["Tl", "2a", 0, 0, 0], ["Rh", "2d", 0, 0.5, 0.5], ["F", "4i", 0.2138, 0, 0.6866], ["F", "8j", 0.1981, 0.3397, 0.7549]], "relaxed_in": "r²SCAN+rVV10", "starting_structure": "a calculated one from the Alexandria database"}, "values": {"refractive_index_at_long_wavelengths": 1.9, "electronic_permittivity": 3.61, "refractive_index_at_589_nm": 2.02, "refractive_index_at_589_nm_by_polarisation": {"along b": 1.74, "at 36° from c": 1.96, "at 48° from a": 2.31}, "birefringence_at_long_wavelengths": 0.408, "birefringence_at_589_nm": 0.565, "abbe_number": null, "onset_of_direct_absorption_at_1_per_μm_eV": 2.88, "onset_above_band_gap_eV": 0.23, "onset_of_direct_absorption_at_10_per_μm_eV": 3.15, "direct_absorption_at_589_nm_per_μm": 0, "efficiency_of_an_ideal_solar_cell_0.5_μm_thick_by_direct_absorption_percent": 5.8}, "ground_state": {"method": "r²SCAN+rVV10", "program": "dft", "energy_above_hull_meV_per_atom": 72, "magnetic_order": "none"}, "notes_on_the_results": {"notes": ["The shift to HSE06's gap, of 1.49 eV, is probably set by d or f levels. It would then be false for the other transitions, and this spectrum far from the real one.", "Every transition is moved up by 1.49 eV, which makes the least direct gap 2.65 eV, as in HSE06. That is also its band gap.", "The transition across r²SCAN+rVV10's least direct gap, at Γ, is forbidden or nearly so: its Kane energy 2|p|²/m is under 0.01 eV. No transition at that point up to 3.0 eV higher has a mean Kane energy of 1 eV.", "The polarisations' onsets lie close together: their spread, from where one reaches 1 per μm to where all do, is 0.04 eV.", "Up to 10 eV, the mean ε₂, smoothed by 0.1 eV, has peaks of 4.1 at 3.5 eV, 0.83 at 4.9 eV and 4.5 at 8.8 eV.", "The mean index rises by 0.1379 from 656 to 486 nm, for an Abbe number of 7.4, which doesn't count, since the crystal absorbs at or near those wavelengths.", "Sunlight (AM1.5G) offers 4.5 mA/cm² above the band gap of 2.65 eV, of which a film 500 nm thick on a mirror, with no reflection at its front, absorbs 2.7. With only the radiative loss of a perfect absorber with that gap, a film's efficiency would be 5.8%. That is as uncertain as the absorption near the edge.", "The shift exceeds the gap that it corrects, so the strength of the absorption near the edge is uncertain. Local fields would lower the index and the absorption most for light polarised perpendicular to its layers. In our tests on four layered semiconductors, that index less the one within the layers was 0.2 to 0.6 too high, so a large birefringence may be half the real one, and a small one many times too small or of the wrong sign. If p, d or f levels of Tl form a band edge, spin–orbit coupling mixes them, which can brighten a weak or forbidden transition, though not one that parity forbids."], "on_the_method": {"known_error": "In our test on pyrite, in which so large a shift was set by d levels, this method put the edge of absorption over 1 eV too high."}}, "run_times": {"this_property": ["HSE06 single point with band energies (8 atoms, 180 k-points, bands at 5 k-points): 15 s on 16 vCPUs (AMD EPYC).", "r²SCAN+rVV10 single point with independent-particle optics (8 atoms, 180 k-points, 45-point k-mesh for the optics, 65 bands, k·p interpolation between the k-points): 31 s on 4 vCPUs (Intel Xeon).", "r²SCAN+rVV10 single point with independent-particle optics (8 atoms, 180 k-points, 1 k-point for the optics, 16 empty bands): 17 s on 4 vCPUs (Intel Xeon).", "Together these used 7.2 vCPU-minutes."]}}